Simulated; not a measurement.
{"formula": "C8H10ClNO3", "space_group": "P-1", "property": "band gap under pressure", "method": {"name": "r²SCAN+rVV10, from cells of slightly less and more volume with the shape and atoms relaxed, at 0 K", "program": "dft", "known_error": "In our tests of r²SCAN on nine mostly stiff crystals without moments, the gap's dE/d ln V was on average 1.0 eV from the measured one and its dE/dP 7 meV per GPa, though a soft crystal's error per GPa can be many times that."}, "notes": ["Its molecules, chains or layers are only weakly bound to one another, so the modulus, and any slope per GPa, is rough.", "The remaining notes are on the crystal's structure and ground state.", "In a crystal of molecules, the gap in r²SCAN+rVV10 was typically 35 to 45% narrower than by G₀W₀ in our tests."], "caution": "Some of these results are doubtful; see the notes after them.", "structure": {"cell": {"a": 6.503, "b": 7.968, "c": 9.609, "alpha": 70.55, "beta": 75.28, "gamma": 69.31}, "sites": [["C", "2i", 0.2215, 0.4115, 0.3656], ["C", "2i", 0.2322, 0.6928, 0.9701], ["C", "2i", 0.2278, 0.2357, 0.4569], ["C", "2i", 0.2312, 0.8824, 0.8798], ["C", "2i", 0.227, 0.4502, 0.2119], ["C", "2i", 0.2224, 0.6373, 0.1189], ["C", "2i", 0.2395, 0.3054, 0.1548], ["C", "2i", 0.2456, 0.1323, 0.2508], ["H", "2i", 0.2113, 0.5193, 0.4143], ["H", "2i", 0.2418, 0.6008, 0.9055], ["H", "2i", 0.2233, 0.1967, 0.5764], ["H", "2i", 0.2126, 0.7356, 0.1776], ["H", "2i", 0.2462, 0.9666, 0.4645], ["H", "2i", 0.2473, 0.3257, 0.0365], ["H", "2i", 0.2574, 0.0144, 0.2141], ["H", "2i", 0.2658, 0.1101, 0.8806], ["H", "2i", 0.2858, 0.6455, 0.5879], ["H", "2i", 0.4093, 0.6955, 0.4246], ["O", "2i", 0.2143, 0.935, 0.7472], ["O", "2i", 0.2543, 0.9892, 0.9526], ["O", "2i", 0.2734, 0.739, 0.4921], ["N", "2i", 0.2399, 0.1016, 0.3978], ["Cl", "2i", 0.3307, 0.3565, 0.7513]], "relaxed_in": "r²SCAN+rVV10", "starting_structure": "a measured one from the Crystallography Open Database"}, "values": {"gap_slope_with_pressure_meV_per_GPa": 48.6, "gap_slope_with_log_volume_eV": -0.73, "least_direct_gap_slope_with_log_volume_eV": -0.38, "hydrostatic_bulk_modulus_GPa": 15.0}, "ground_state": {"method": "r²SCAN+rVV10", "program": "dft", "energy_above_hull_meV_per_atom": 193, "band_gap_eV": 2.88, "magnetic_order": "none"}, "notes_on_the_results": {"notes": ["With 2% less and more volume (steps of 0.02 in ln V), and the shape and atoms relaxed, the pressure changes by +0.32 and −0.28 GPa, which is a bulk modulus of 15.0 GPa. Each 1% of volume changes a by 0.64%, b by 0.18% and c by 0.26%, and the angles too.", "The r²SCAN+rVV10 gap changes by +13 meV when squeezed and by −16 meV when stretched, so dE/d ln V is −0.73 eV and dE/dP is 48.6 meV per GPa.", "The least direct gap changes by +6 meV when squeezed and by −9 meV when stretched, so its dE/d ln V is −0.38 eV and its dE/dP is 25.0 meV per GPa.", "A slope of under 1 eV in the volume is within the method's error, so even its sign is unsure.", "The remaining notes are on the crystal's structure and ground state.", "Its volume ends 6% smaller than in the measured structure from which it began. The calculation leaves out thermal and zero-point expansion."]}, "run_times": {"this_property": ["r²SCAN+rVV10 relaxation in a fixed cell, 11 runs (46 atoms, 100 k-points): from 29 s (1 step) to 1.8 min (8 steps) on 16 vCPUs, summing to 12 min.", "r²SCAN+rVV10 single point with band energies, 3 runs (46 atoms, 24 k-points): from 18 s (bands at 48 k-points) to 21 s (bands at 80 k-points) on 16 vCPUs (Intel Xeon), summing to 59 s.", "Together these used 3.4 vCPU-hours."]}}